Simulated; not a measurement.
{"formula": "ZnAl2GeN4", "space_group": "I-42m", "property": "vacancy", "of": {"defect": "Al vacancy", "charge": 0}, "method": {"name": "r²SCAN supercell, relaxed in a fixed cell", "program": "dft", "known_error": "In 25 pure metals the vacancy's energy was 0.3 eV from the measured one on average and up to 1.1 eV off, and five vacancies other than O's in compounds with a gap were 0.2 to 1.1 eV too low; no alloy or metallic compound was checked, and of magnetic compounds only two oxides, whose O vacancies were 0.3 and 0.9 eV too high."}, "notes": ["It is in a supercell of 96 atoms that repeats every 10.4 Å.", "In the compound the chemical potential of Al is at most its element's, and wherever it is lower, the vacancy costs less by as much.", "Only the neutral defect was calculated, though in a crystal with a gap a charged one may cost less.", "The remaining notes are on the crystal's structure and ground state.", "The gap in r²SCAN is typically 20 to 30% too narrow, by our tests."], "caution": "Some of these results are doubtful; see the notes after them.", "values": {"formation_energy_with_its_atom_put_in_its_element_eV": 9.41, "the_same_with_no_atom_moved_eV": 10.2, "element_as": "fcc Al (space group Fm-3m)", "change_of_net_moment_muB": 3.0}, "structure": {"cell": {"a": 4.462, "c": 8.725}, "sites": [["Zn", "2a", 0, 0, 0], ["Al", "4d", 0, 0.5, 0.25], ["Ge", "2b", 0, 0, 0.5], ["N", "8i", 0.2334, 0.2334, 0.3693]], "relaxed_in": "r²SCAN", "starting_structure": "a calculated one from the Alexandria database"}, "ground_state": {"method": "r²SCAN", "program": "dft", "energy_above_hull_meV_per_atom": 9, "magnetic_order": "none"}, "notes_on_the_results": {"notes": ["Relaxing moves the nearest atoms: 4 N by 0.24 Å outwards.", "The crystal's gap in r²SCAN is 3.37 eV, and the vacancy leaves 1.0 electrons in it, about 0.5 eV above the valence band, and 3.0 empty states in it, about 1.3 eV above the valence band.", "Many real oxides, nitrides and halides trap a hole on one or two anions beside a cation's vacancy, and a functional without exact exchange tends to spread it. So such a vacancy's empty levels may lie much deeper in the gap, and nothing here shows that it is a shallow acceptor.", "A learned potential (PET-OMat) gave DFT its first guess, and found no other low minimum by pushing the atoms around this vacancy. Three further starting structures for DFT had a new bond between two of the vacancy's anions, or one anion moved into the empty site. Those gave no clearly lower form. Also relaxed: the same site from a starting structure with an anion in the empty site, 1.46 eV higher (its largest move is N's 2.02 Å, its shortest new contact is N–N at 1.47 Å and its highest filled level lies about 1.0 eV above the valence band); the same site from a starting structure with bonded anions, 2.26 eV higher (its largest move is N's 1.10 Å, its shortest new contact is N–N at 1.39 Å and its highest filled level lies about 1.3 eV above the valence band); the same site from a starting structure with bonded anions, 2.73 eV higher (its largest move is N's 0.99 Å, its shortest new contact is N–N at 1.36 Å and its highest filled level lies about 1.2 eV above the valence band)."]}, "run_times": {"this_property": ["The learned potential PET-OMat, relaxations of a supercell with a vacancy (95 atoms, 1 defect position): 61 s on 16 vCPUs (AMD EPYC).", "r²SCAN relaxation in a fixed cell, 2 runs (95 atoms, 8 k-points, 5 steps): 33 s and 73 s (spin-polarised) on 16 vCPUs (AMD EPYC).", "r²SCAN relaxation in a fixed cell (96 atoms, 8 k-points, 4 steps): 4 s on one H100 GPU.", "r²SCAN single point, 7 runs: from 4 s (8 atoms, 96 k-points) to 2.7 min (95 atoms, 8 k-points, spin-polarised) on 4 vCPUs, summing to 12 min.", "r²SCAN single point (95 atoms, 18 k-points, spin-polarised): 5 s on one H100 GPU.", "r²SCAN relaxation in a fixed cell, 6 runs (95 atoms, 8 k-points): from 45 s (10 steps) to 96 s (spin-polarised, 9 steps) on 16 vCPUs (AMD EPYC), summing to 6.8 min.", "r²SCAN single point, 6 runs (95 atoms, 8 k-points, spin-polarised): 38 to 53 s each on 16 vCPUs (AMD EPYC), summing to 4.6 min.", "Together these used 4.6 vCPU-hours and 9 s of an H100.", "Its runs, timed or not, include those on the perfect crystal, but not any shared ones behind its element's energy."]}}